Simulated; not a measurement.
{"formula": "YAgGa2", "space_group": "Pnma", "property": "electric field gradients and quadrupole couplings", "method": {"name": "r²SCAN", "program": "dft", "known_error": "In our tests on 74 crystals, 83 quadrupole couplings of various elements lay typically 10% from the measured ones, and within 25% four times in five, though small ones can be far off."}, "notes": ["The gradients are for atoms at rest. Vzz is the tensor's principal value of largest size. A coupling is the size of eQVzz/h, for the isotope's tabulated quadrupole moment Q (Stone, IAEA, INDC(NDS)-0833, 2021). A site's number counts its element's sites in the structure's order."], "caution": "Some of these results are doubtful; see the notes after them.", "values": {"sites": {"Y": {"Vzz_1e21_V_per_m2": 1.29, "asymmetry": 0.58}, "Ag": {"Vzz_1e21_V_per_m2": 1.23, "asymmetry": 0.16}, "Ga1": {"Vzz_1e21_V_per_m2": -2.28, "asymmetry": 0.54, "Vzz_axis": "along b", "isotope": "69Ga", "quadrupole_coupling_size_MHz": 9.42, "highest_NQR_line_MHz": 4.94}, "Ga2": {"Vzz_1e21_V_per_m2": -4.14, "asymmetry": 0.45, "Vzz_axis": "at 57° to its shortest bond (to Ga)", "isotope": "69Ga", "quadrupole_coupling_size_MHz": 17.1, "highest_NQR_line_MHz": 8.85}}}, "structure": {"cell": {"a": 6.942, "b": 4.32, "c": 10.188}, "sites": [["Y", "4c", 0.2201, 0.25, 0.1755], ["Ag", "4c", 0.4541, 0.25, 0.9043], ["Ga", "4c", 0.0725, 0.25, 0.8468], ["Ga", "4c", 0.2978, 0.25, 0.4651]], "relaxed_in": "r²SCAN", "starting_structure": "a guess, made by putting other elements into another crystal's structure, and relaxing or resizing it with learned potentials"}, "ground_state": {"method": "r²SCAN", "program": "dft", "energy_above_hull_meV_per_atom": 20, "magnetic_order": "none"}, "notes_on_the_results": {"notes": ["By Löwdin's projections, Ga1's p orbital along the axis of Vzz holds 0.80 electrons, and the two across it 0.82 each on average; Ga2's p orbital along the axis of Vzz holds 0.86 electrons, and the two across it 0.81 each on average. These counts move charge from anions to cations, so they compare only between sites with like neighbours, and to about 0.03 electron. In our tests an imbalance of under 0.2 electron followed the gradient poorly.", "At Y and Ag, a coarser mesh of k-points may change the gradient by up to a quarter, or by 0.04 × 10²¹ V/m² where it is small."]}, "run_times": {"this_property": ["r²SCAN single point with electric field gradients, 2 runs (16 atoms): 18 s (288 k-points) and 26 s (616 k-points) on 16 vCPUs (AMD EPYC).", "r²SCAN single point (16 atoms, 288 k-points): 25 s on 16 vCPUs (AMD EPYC).", "Together these used 18 vCPU-minutes."]}}